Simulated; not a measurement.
{"material": "Hf0.5Zr0.5O2 with Al on 6.25% of the cation sites and Ta on 6.25% of the cation sites, as a (001) film at 0% biaxial strain", "series": ["Hf0.5Zr0.5O2 with 2 X on cation sites and 2 Ta on cation sites, in a cell of 32 formula units, as a (001) film at 0% strain: the element X changes", "Fluorite oxides with 2 Al on cation sites and 2 Ta on cation sites, in a cell of 32 formula units, as a (001) film at 0% strain: the host changes", "Hf0.5Zr0.5O2 with 2 Al on cation sites and 2 Ta on cation sites, in a cell of 32 formula units, as a (001) film: the strain changes"], "method": "Plane-wave PAW DFT in our DFT code, with static nuclei, in a neutral periodic cell of 32 formula units, Hf14Zr14Al2Ta2O64. Structures were searched with the learned potential PET-MAD, which also proposed the steps, and relaxed on r²SCAN+rVV10's forces at the k-point (¼, ¼, ¼). Values in r²SCAN, PBEsol and LDA are each relaxed again in that functional, on its own lattice, and HSE06's are single points on the r²SCAN+rVV10 structures. Energies, gaps and charges are taken on four k-points that include Γ, after a search for lower electronic states, which also tries spin in the main method, and in the others if the gap is narrow. A gap is between the last filled and the first empty level there, a defect's included. The smooth cutoff is centred at 570 eV, or 510 eV in HSE06. The film is a bulk cell with no surfaces, whose plane is held at this strain from the same composition's stress-free polar phase (positive is tensile). It can stretch and shear out of that plane. The polar phase's long axis is a, its polar and spacer layers alternate along b, and its polar axis is c. Space groups are those of the pure oxides. The starting state was tested for a plateau by relaxing its atoms further, towards 0.001 eV/Å, and then its cell if they moved, and any fall of over 0.5 meV per formula unit was kept. The reversed states and any minimum on a route weren't tested so. The cations are in one fixed quasi-random arrangement. Coordinations are Hoppe's effective ones, with their weighted bond lengths. The dopants' and vacancies' sites aren't searched again in the reversed state, so it can differ in energy. Uniform reversal is a climbing elastic band on which the rows of anions along c are held in step, as is the ions' net shift along a and b. The atoms are otherwise free. A barrier is its top over the starting state. That top wasn't tested for a second unstable direction, so a lower way may lie beside it. The polarisation is half the charge that a reversal moves along c, by Berry phases. Those phases, and the images' and the reversed state's energies, are at (¼, ¼, ¼). The steepest slope is the field along c at which the band's own path would run downhill throughout. Nothing is relaxed in a field, so it only estimates the intrinsic coercive field. Real films switch by nuclei and moving walls, at lower fields. The free path holds no atoms, and its barrier depends on the cell's size. It was searched with PET-MAD, on which its way between the saddles rests. The other methods have only the saddle that is highest in the main one.", "known_errors": ["The checks against measurements give mean differences, for r²SCAN+rVV10 unless another method is named. Our marks were set beforehand. A value's is in brackets, and changes between compositions or stresses have to be within 50% of their size, with 80% going the right way.", "The polarisation by the tetragonal route, against spontaneous ones inferred from Y-doped HfO2 films: 12% off on 3 values (mark 20%). This met our marks.", "That polarisation, against √3 times the remanent one of (111) HfO2 films with Ce, Y or Zr: 2.1 times as large on 5 values (mark 20%); the changes are 46% off; 2 of 2 go the right way. This missed our marks. A remanent value counts only the part of a film that is polar and switches.", "The steepest slope of a uniform reversal's energy against its polarisation, on the route where it's least, against the coercive fields along c of (111) HfO2 films with Ce, Y or Zr: 7.7 times as large on 5 values (mark 50%). This missed our marks. Films switch by nuclei and moving walls.", "Barriers have no measured values. Other dopants weren't checked, nor the effects of vacancies or strain.", "VASP's r²SCAN+rVV10 differs by 4% on 22 barriers (of 74 meV per formula unit on average).", "In undoped crystals, on 24 barriers (of 106 meV per formula unit on average), the differences from the RPA are 5% for r²SCAN+rVV10, 7% for r²SCAN, 5% for PBEsol, 9% for LDA and 12% for HSE06.", "The free path is searched twice, the second time harder, and the lower sound one is kept. ", "Our DFT code warns that the Berry phases' mesh is coarse, but 2×2×4 k-points changed 15 polarisations by 0.3% at most.", "Another quasi-random arrangement of the dopants changed 48 uniform barriers by 11% on average, and 37 meV per formula unit at most."], "starting_state": {"r²SCAN+rVV10": {"a_b_c_A": [5.252, 4.998, 5.039], "angles_deg": [90.6, 89.1, 90.0], "volume_per_cation_site_A3": 33.06, "by_element": {"Al": {"coordination": 5.7, "bond_A": 1.96, "bader_charge_e": 2.6}, "Hf": {"coordination": 6.6, "bond_A": 2.122, "bader_charge_e": 2.73}, "Zr": {"coordination": 6.6, "bond_A": 2.139, "bader_charge_e": 2.69}, "Ta": {"coordination": 6.5, "bond_A": 2.037, "bader_charge_e": 3.04}, "O": {"coordination": 3.3, "bond_A": 2.111, "bader_charge_e": -1.36}}, "mean_anion_shifts_from_fluorite_A": {"tetragonal_along_a": 0.375, "polar_along_c": 0.256, "antipolar_along_c": 0.282}, "mean_stress_in_the_plane_GPa": 0.0}, "gap_eV": {"r²SCAN+rVV10": 4.21, "HSE06": 5.36}}, "uniform_reversal": {"by the tetragonal structure": {"motion": "The threefold oxygens go back through their fluorite sites, and the same layers end polar.", "barrier_meV_per_formula_unit": {"r²SCAN+rVV10": 41.7, "r²SCAN": 35.4, "PBEsol": 41.2, "LDA": 45.1, "HSE06": 34.4}, "polarisation_uC_per_cm2": {"r²SCAN+rVV10": 48.4, "r²SCAN": 45.2, "PBEsol": 49.2, "LDA": 52.4}, "steepest_slope_as_a_field_there_and_back_MV_per_cm": {"r²SCAN+rVV10": [10.4, 11.8], "r²SCAN": [9.5, 10.8], "PBEsol": [10.6, 11.0], "LDA": [11.3, 12.3]}, "reversed_state's_energy_meV_per_formula_unit": {"r²SCAN+rVV10": 3.3, "r²SCAN": 2.7, "PBEsol": 2.9, "LDA": 3.4}, "r²SCAN+rVV10": {"tetragonal_minimum": "a distorted one, in which only 64% of the Hf and Zr that could have eight bonds keep them", "anions'_mean_travel_against_the_cations_A": 0.51, "effective_charge_of_an_anion_over_that_travel_e": -1.96, "images": {"charge_switched_uC_per_cm2": [0.0, 7.6, 16.5, 26.7, 34.9, 42.6, 48.2, 52.6, 60.9, 70.4, 80.6, 89.6, 96.9], "energy_meV_per_formula_unit": [0.0, 9.0, 27.1, 34.9, 31.2, 24.6, 20.4, 26.3, 37.1, 42.0, 33.3, 12.5, 3.3], "largest_force_left_eV_per_A": 0.05}}, "top": {"r²SCAN+rVV10": {"a_b_c_A": [5.252, 4.998, 5.06], "angles_deg": [90.1, 88.3, 90.0], "volume_per_cation_site_A3": 33.19, "by_element": {"Al": {"coordination": 4.0, "bond_A": 1.839, "bader_charge_e": 2.59}, "Hf": {"coordination": 6.3, "bond_A": 2.111, "bader_charge_e": 2.73}, "Zr": {"coordination": 6.2, "bond_A": 2.118, "bader_charge_e": 2.69}, "Ta": {"coordination": 5.7, "bond_A": 2.0, "bader_charge_e": 3.03}, "O": {"coordination": 3.0, "bond_A": 2.085, "bader_charge_e": -1.36}}, "mean_anion_shifts_from_fluorite_A": {"tetragonal_along_a": 0.356, "polar_along_c": -0.11, "antipolar_along_c": -0.131}, "mean_stress_in_the_plane_GPa": -2.7}, "gap_eV": {"r²SCAN+rVV10": 4.34, "HSE06": 5.49}}}, "with the layers changing roles": {"motion": "The spacer layers turn polar as the polar ones turn into spacers. Halfway is the Pbcn structure, or the tetragonal one where the antipolar shift vanishes.", "barrier_meV_per_formula_unit": {"PBEsol": 39.8}, "HSE06_along_the_band": {"about": "The r²SCAN+rVV10 top is image 15, where the start is 0. HSE06 was run on each inner image whose r²SCAN+rVV10 energy over the start is positive and exceeds 80% of HSE06's at that top, and its highest counts as its top. Its own path wasn't relaxed.", "energy_by_image_meV_per_formula_unit": {"3": 28.3, "4": 39.1, "6": 37.6, "7": 33.5, "8": 33.0, "9": 32.9, "10": 32.1, "11": 20.6, "14": 19.0, "15": 30.7, "16": 28.8, "17": 23.9, "18": 24.4, "19": 27.6, "20": 27.5, "21": 22.1}}, "another_way": "In r²SCAN+rVV10 this band keeps an antipolar shift halfway, as the Pbcn structure does. A second band to the same state, begun by the tetragonal structure, didn't settle on a saddle.", "polarisation_uC_per_cm2": {"r²SCAN+rVV10": 48.0, "r²SCAN": 45.1, "PBEsol": 49.0, "LDA": 52.1}, "steepest_slope_as_a_field_there_and_back_MV_per_cm": {"r²SCAN": [19.8, 14.7], "PBEsol": [20.9, 17.2]}, "reversed_state's_energy_meV_per_formula_unit": {"r²SCAN+rVV10": 10.2, "r²SCAN": 9.7, "PBEsol": 9.0, "LDA": 9.4}, "no_field": "In r²SCAN+rVV10 and LDA the band takes another way, or is too irregular for one.", "antipolar_shift_near_halfway_A": {"r²SCAN+rVV10": 0.23, "r²SCAN": 0.24, "PBEsol": 0.24, "LDA": 0.23}, "r²SCAN+rVV10": {"anions'_mean_travel_against_the_cations_A": 0.505, "effective_charge_of_an_anion_over_that_travel_e": -1.96, "images": {"charge_switched_uC_per_cm2": [0.0, 5.9, 11.9, 18.3, 25.2, 31.0, 39.5, 45.5, 45.5, 45.6, 44.9, 43.8, 43.7, 48.3, 54.7, 62.1, 68.4, 73.8, 79.2, 81.5, 85.1, 89.1, 93.1, 96.1], "energy_meV_per_formula_unit": [0.0, 5.6, 19.3, 34.7, 44.9, 46.9, 42.7, 39.7, 40.7, 42.1, 42.6, 36.1, 20.8, 39.3, 47.8, 43.8, 36.2, 34.2, 37.2, 35.4, 27.2, 16.3, 10.2], "largest_force_left_eV_per_A": 0.04}}, "top": {"r²SCAN+rVV10": {"a_b_c_A": [5.252, 4.998, 5.108], "angles_deg": [90.7, 84.6, 90.0], "volume_per_cation_site_A3": 33.38, "by_element": {"Al": {"coordination": 5.6, "bond_A": 1.944, "bader_charge_e": 2.6}, "Hf": {"coordination": 6.3, "bond_A": 2.103, "bader_charge_e": 2.73}, "Zr": {"coordination": 6.4, "bond_A": 2.117, "bader_charge_e": 2.69}, "Ta": {"coordination": 6.1, "bond_A": 2.009, "bader_charge_e": 3.03}, "O": {"coordination": 3.2, "bond_A": 2.093, "bader_charge_e": -1.36}}, "mean_anion_shifts_from_fluorite_A": {"tetragonal_along_a": 0.384, "polar_along_c": -0.068, "antipolar_along_c": 0.234}, "mean_stress_in_the_plane_GPa": -5.0}, "gap_eV": {"r²SCAN+rVV10": 4.26, "HSE06": 5.4}}}, "across the cation planes": {"motion": "The threefold oxygens go on through a plane of cations, by the Pbcm structure. That moves charge the opposite way to the other two routes.", "barrier_meV_per_formula_unit": {"r²SCAN+rVV10": 149.5, "r²SCAN": 166.3, "PBEsol": 149.7, "LDA": 143.0, "HSE06": 181.7}, "polarisation_uC_per_cm2": {"r²SCAN+rVV10": 74.2, "r²SCAN": 76.6, "PBEsol": 73.6, "LDA": 72.5}, "steepest_slope_as_a_field_there_and_back_MV_per_cm": {"r²SCAN+rVV10": [15.4, 16.4], "r²SCAN": [16.6, 17.7], "PBEsol": [15.4, 15.8], "LDA": [15.3, 15.8]}, "reversed_state's_energy_meV_per_formula_unit": {"r²SCAN+rVV10": 3.5, "r²SCAN": 2.7, "PBEsol": 3.1, "LDA": 3.5}, "r²SCAN+rVV10": {"anions'_mean_travel_against_the_cations_A": 0.756, "effective_charge_of_an_anion_over_that_travel_e": -2.03, "images": {"charge_switched_uC_per_cm2": [0.0, 7.4, 19.1, 53.4, 73.1, 96.4, 115.9, 130.4, 141.9, 148.4], "energy_meV_per_formula_unit": [0.0, 8.0, 40.7, 87.4, 131.5, 149.6, 125.7, 81.5, 38.3, 8.6, 3.5], "largest_force_left_eV_per_A": 0.04}}, "top": {"r²SCAN+rVV10": {"a_b_c_A": [5.252, 4.998, 4.926], "angles_deg": [90.3, 90.0, 90.0], "volume_per_cation_site_A3": 32.33, "by_element": {"Al": {"coordination": 5.5, "bond_A": 1.967, "bader_charge_e": 2.6}, "Hf": {"coordination": 6.4, "bond_A": 2.129, "bader_charge_e": 2.72}, "Zr": {"coordination": 6.2, "bond_A": 2.132, "bader_charge_e": 2.68}, "Ta": {"coordination": 5.8, "bond_A": 2.0, "bader_charge_e": 3.01}, "O": {"coordination": 3.1, "bond_A": 2.097, "bader_charge_e": -1.36}}, "mean_anion_shifts_from_fluorite_A": {"tetragonal_along_a": 0.366, "polar_along_c": 0.614, "antipolar_along_c": 0.616}, "mean_stress_in_the_plane_GPa": 2.7}, "gap_eV": {"r²SCAN+rVV10": 4.11, "HSE06": 5.23}}}}, "easiest_uniform_route": {"r²SCAN+rVV10": "by the tetragonal structure", "PBEsol": "with the layers changing roles or by the tetragonal structure (within 2 meV)", "LDA": "by the tetragonal structure", "HSE06": "by the tetragonal structure"}, "lowest_free_path_found": {"search": "PET-MAD relaxed 14 paths, towards 3 reversed states. The one that was kept, by its r²SCAN+rVV10 top, began as the route with the layers changing roles, taken as a moving front. It has 2 high summits in PET-MAD, of which r²SCAN+rVV10 refined 1.", "barrier_meV_per_formula_unit": {"r²SCAN+rVV10": 31.6, "r²SCAN": 25.7, "PBEsol": 33.3, "LDA": 37.8, "HSE06": 25.6}, "PET-MAD": {"deepest_well_on_the_way_under_both_polar_states_meV_per_formula_unit": 10}, "r²SCAN+rVV10": {"barrier_eV_per_cell": 1.01, "barrier_over_the_lowest_uniform_one": 0.76, "rows_of_oxygen_at_the_top": {"under a fifth of the way": 2, "on their way": 8, "over four fifths of the way": 6}}, "top": {"r²SCAN+rVV10": {"a_b_c_A": [5.252, 4.998, 5.074], "angles_deg": [90.7, 89.2, 90.0], "volume_per_cation_site_A3": 33.3, "by_element": {"Al": {"coordination": 4.9, "bond_A": 1.876, "bader_charge_e": 2.6}, "Hf": {"coordination": 6.0, "bond_A": 2.1, "bader_charge_e": 2.73}, "Zr": {"coordination": 6.4, "bond_A": 2.134, "bader_charge_e": 2.7}, "Ta": {"coordination": 5.7, "bond_A": 1.986, "bader_charge_e": 3.04}, "O": {"coordination": 3.0, "bond_A": 2.087, "bader_charge_e": -1.36}}, "mean_anion_shifts_from_fluorite_A": {"tetragonal_along_a": 0.356, "polar_along_c": -0.09, "antipolar_along_c": 0.125}, "mean_stress_in_the_plane_GPa": -1.5}, "gap_eV": {"r²SCAN+rVV10": 4.43, "HSE06": 5.57}}}, "changes": {"from": "Hf0.5Zr0.5O2 with Al on 6.25% of the cation sites and Ta on 6.25% of the cation sites, stress-free", "the barrier to uniform reversal by the tetragonal structure, in meV per formula unit": {"r²SCAN+rVV10": -0.5, "r²SCAN": -1.6, "PBEsol": -3.4, "LDA": -0.4, "HSE06": 0.2, "methods_agree_on_the_sign": "too close to tell"}, "the barrier to uniform reversal with the layers changing roles, in meV per formula unit": {"methods_agree_on_the_sign": "no"}, "the barrier to uniform reversal across the cation planes, in meV per formula unit": {"r²SCAN+rVV10": 6.2, "r²SCAN": 8.3, "PBEsol": 5.7, "LDA": 3.8, "HSE06": 6.8, "methods_agree_on_the_sign": "yes"}, "the barrier on the lowest free path found, in meV per formula unit": {"r²SCAN+rVV10": 4.3, "r²SCAN": 2.9, "PBEsol": 5.3, "LDA": 8.6, "HSE06": 4.0, "methods_agree_on_the_sign": "yes", "note": "The two paths lead to different reversed states, by different routes, which the methods can rank differently."}, "the polarisation that reverses by the tetragonal structure, in μC/cm²": {"r²SCAN+rVV10": -0.2, "r²SCAN": -0.4, "PBEsol": -0.3, "LDA": -0.2, "methods_agree_on_the_sign": "too close to tell"}, "the polarisation that reverses across the cation planes, in μC/cm²": {"r²SCAN+rVV10": 0.1, "r²SCAN": -0.2, "PBEsol": 0.1, "LDA": 0.2, "methods_agree_on_the_sign": "too close to tell"}}, "r²SCAN+rVV10_structure_at_the_top_by_the_tetragonal_structure": {"cell_A": [[10.504, 0.0, 0.0], [0.0, 9.997, 0.0], [0.307, -0.025, 10.115]], "fractional_positions": {"Al": "0.9930 0.9934 0.0167; 0.4934 0.4973 0.5187", "Hf": "0.9831 0.0091 0.5252; 0.0100 0.2340 0.7875; 0.9946 0.5024 0.5215; 0.0008 0.7565 0.2608; 0.2335 0.2476 0.5329; 0.2252 0.7595 0.5138; 0.5086 0.2517 0.2860; 0.4996 0.2590 0.7616; 0.4893 0.5034 0.0267; 0.5131 0.7366 0.2867; 0.7544 0.0180 0.7816; 0.7262 0.2549 0.0157; 0.7401 0.2509 0.5238; 0.7319 0.7516 0.0260", "Zr": "0.0028 0.2333 0.2617; 0.9911 0.4931 0.0209; 0.0068 0.7502 0.7847; 0.2654 0.0152 0.2761; 0.2582 0.0032 0.7795; 0.2486 0.2519 0.0273; 0.2541 0.5020 0.7724; 0.2444 0.7519 0.0225; 0.4964 0.0018 0.0210; 0.4887 0.0002 0.5242; 0.7584 0.0008 0.2719; 0.7656 0.5009 0.2792; 0.7648 0.5113 0.7729; 0.7476 0.7532 0.5248", "Ta": "0.2581 0.5163 0.2838; 0.5057 0.7331 0.7672", "O": "0.1609 0.1310 0.1614; 0.1030 0.1266 0.4064; 0.1403 0.1132 0.6569; 0.0985 0.1000 0.9137; 0.0862 0.3585 0.1231; 0.1753 0.3779 0.3825; 0.0801 0.3572 0.6283; 0.1582 0.3507 0.8743; 0.1571 0.6184 0.1544; 0.1013 0.6224 0.3911; 0.1564 0.6144 0.6402; 0.1046 0.6097 0.8990; 0.0765 0.8606 0.1021; 0.1548 0.8676 0.3619; 0.0725 0.8576 0.6175; 0.1720 0.8434 0.8587; 0.4076 0.1394 0.1529; 0.3568 0.1452 0.4047; 0.3921 0.1266 0.6540; 0.3526 0.1236 0.9055; 0.3290 0.4024 0.1414; 0.4207 0.4097 0.3815; 0.3382 0.3721 0.6425; 0.4016 0.3806 0.8942; 0.3991 0.6419 0.1465; 0.3456 0.6447 0.3909; 0.4207 0.6155 0.6433; 0.3565 0.6328 0.8874; 0.3287 0.9044 0.1132; 0.4105 0.8914 0.3714; 0.3273 0.8854 0.6205; 0.4198 0.8782 0.8670; 0.6548 0.1124 0.1414; 0.6030 0.1120 0.3981; 0.6417 0.1255 0.6504; 0.5976 0.1301 0.8936; 0.5764 0.3578 0.1236; 0.6726 0.3450 0.3619; 0.5794 0.3729 0.6110; 0.6508 0.3760 0.8731; 0.6478 0.6105 0.1502; 0.6000 0.6037 0.4142; 0.6600 0.6422 0.6684; 0.5951 0.6293 0.9005; 0.5801 0.8575 0.1336; 0.6558 0.8559 0.3816; 0.5734 0.8610 0.6362; 0.6599 0.8749 0.8869; 0.9150 0.0933 0.1471; 0.8523 0.1320 0.3969; 0.8916 0.1454 0.6491; 0.8496 0.1475 0.8979; 0.8376 0.3680 0.1277; 0.9228 0.3884 0.3711; 0.8272 0.4050 0.6109; 0.9101 0.3937 0.8660; 0.9061 0.6100 0.1595; 0.8544 0.6305 0.4054; 0.9067 0.6360 0.6537; 0.8530 0.6397 0.9068; 0.8346 0.8535 0.1500; 0.9065 0.8859 0.3851; 0.8254 0.9033 0.6288; 0.9144 0.9034 0.8831"}}, "run_times": ["tighter r²SCAN+rVV10 relaxations of the phases in our DFT code, 7 runs (96 atoms): 69 to 192 s each on 8 vCPUs (AMD EPYC 9755, Intel Xeon).", "one route's r²SCAN+rVV10 relaxations and elastic bands in our DFT code, with starts and steps from PET-MAD, 5 runs (96 atoms): 846 to 4,348 s each on 8 vCPUs (AMD EPYC 9755).", "a search for paths with PET-MAD, and its r²SCAN+rVV10 saddles in our DFT code, 2 runs (96 atoms): 1,413 to 2,399 s each on 16 vCPUs (AMD EPYC 9755, Intel Xeon 6975P-C).", "r²SCAN+rVV10 single points in our DFT code, with a search for lower electronic states and Bader charges (96 atoms): 1,925 s on 8 vCPUs (AMD EPYC 9755).", "the phases, bands and saddle relaxed again in r²SCAN, in our DFT code, with steps from PET-MAD (96 atoms): 4,246 s on 8 vCPUs (AMD EPYC 9755).", "tighter r²SCAN relaxations of the phases in our DFT code (96 atoms): 358 s on 8 vCPUs (AMD EPYC 9755).", "r²SCAN single points in our DFT code, with a search for lower electronic states (96 atoms): 1,317 s on 8 vCPUs (AMD EPYC 9755).", "the phases, bands and saddle relaxed again in PBEsol, in our DFT code, with steps from PET-MAD (96 atoms): 3,135 s on 8 vCPUs (AMD EPYC 9755).", "tighter PBEsol relaxations of the phases in our DFT code (96 atoms): 263 s on 8 vCPUs (AMD EPYC 9755).", "PBEsol single points in our DFT code, with a search for lower electronic states (96 atoms): 246 s on 8 vCPUs (AMD EPYC 9755).", "the phases, bands and saddle relaxed again in LDA, in our DFT code, with steps from PET-MAD (96 atoms): 2,201 s on 8 vCPUs (AMD EPYC 9755).", "tighter LDA relaxations of the phases in our DFT code (96 atoms): 190 s on 8 vCPUs (AMD EPYC 9755).", "LDA single points in our DFT code, with a search for lower electronic states (96 atoms): 219 s on 8 vCPUs (AMD EPYC 9755).", "HSE06 single points in our DFT code, with a search for lower electronic states, 2 runs (96 atoms): 83 to 137 s each on one H100.", "r²SCAN+rVV10 single points in our DFT code, with a search for lower electronic states and Berry phases (96 atoms): 3,949 s on 8 vCPUs (AMD EPYC 9755).", "r²SCAN single points in our DFT code, with a search for lower electronic states and Berry phases (96 atoms): 3,636 s on 8 vCPUs (AMD EPYC 9755).", "PBEsol single points in our DFT code, with a search for lower electronic states and Berry phases (96 atoms): 1,013 s on 8 vCPUs (AMD EPYC 9755).", "LDA single points in our DFT code, with a search for lower electronic states and Berry phases (96 atoms): 628 s on 8 vCPUs (AMD EPYC 9755).", "r²SCAN+rVV10 single points in our DFT code, with a search for lower electronic states (96 atoms): 249 s on 8 vCPUs (AMD EPYC 9755)."]}